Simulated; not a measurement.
{"formula": "Ca2Rh2O7", "space_group": "Fd-3m", "property": "plasma frequency and Fermi velocity", "method": {"name": "r²SCAN", "program": "The DFT code and BoltzTraP2 26.3.1", "known_error": "In our tests on 28 metals, its plasma frequencies missed the measured ones by 13% in the median and were mostly too high, most of all in the magnets Fe and FeSn, at 1.7 and 2.6 times the measured."}, "notes": ["BoltzTraP2 interpolated the bands from 1330 irreducible k-points. The sums over the Fermi surface are at 300 K, without spin–orbit coupling. The plasma frequency is Drude's, unscreened. All electrons are taken to have one mean free path λ, which isn't calculated. Correlations that make electrons heavier are left out.", "These are the figures of the magnetic order that is given, and can change much with that order.", "The remaining notes are on the crystal's structure and ground state.", "Without a U, r²SCAN can turn an insulating oxide or halide with moments into a metal.", "r²SCAN can give a metal moments that are too large, or that the real one lacks, and can choose the wrong order."], "caution": "The crystal's structure or ground state is in some doubt; see the notes after the results.", "values": {"plasma_frequency_eV": 1.5, "rms_fermi_velocity_1e5_m_per_s": 1.45, "resistivity_times_mean_free_path_1e-16_ohm_m2": 35.1, "spin_polarisation_of_current_percent": -100}, "structure": {"origin_choice": 2, "cell": {"a": 10.176}, "sites": [["Ca", "16c", 0, 0, 0], ["Rh", "16d", 0.5, 0.5, 0.5], ["O", "8a", 0.125, 0.125, 0.125], ["O", "48f", 0.4265, 0.125, 0.125]], "relaxed_in": "r²SCAN", "starting_structure": "a calculated one from the Alexandria database"}, "ground_state": {"method": "r²SCAN", "program": "dft", "energy_above_hull_meV_per_atom": 52, "magnetic_order": "ferromagnetic"}, "notes_on_the_results": {"notes": ["The mean plasma frequency is 0.01 eV for the majority spin and 1.50 eV for the minority spin, which add in squares. In these sums the two spins have 0.00 and 0.49 states per eV and atom. With one relaxation time, the current's spin polarisation is 100%, in favour of the minority spin.", "The remaining notes are on the crystal's structure and ground state.", "The Rh ions lie on a symmetry axis and, by a rough count from the net moment, may have their d level partly filled. Uniform strains that split it led to no clearly lower state, but no run started from a Jahn–Teller distortion that alternates from ion to ion. So r²SCAN could have missed a gap that needs such a distortion, or an order of the orbitals or charges.", "The ground state leaves out spin–orbit coupling, which is strong on Rh, and can change or remove the moments, and with them the order and any gap."]}, "run_times": {"this_property": ["r²SCAN single point with band energies, 14 runs (22 atoms, 8×8×8 k-mesh, spin-polarised): from 13 s (bands at 35 k-points) to 2.2 min (bands at 320 k-points) on 16 vCPUs, summing to 12 min.", "BoltzTraP2, band interpolation and Boltzmann transport, 6 runs (22 atoms): from 7 s (17 bands, 20 irreducible k-points) to 51 s (18 bands, 1,330 irreducible k-points) on 4 vCPUs (AMD EPYC), summing to 99 s.", "Together these used 3.2 vCPU-hours."]}}